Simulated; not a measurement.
{"formula": "Zr4CuP", "space_group": "P4/mcc", "property": "Bader charges", "method": {"name": "r²SCAN, with Bader's analysis of the density", "program": "our DFT code", "known_error": "In our tests on over 100 crystals, our DFT code's and VASP's mean charges of an element differed by 0.01 e in the median, and by about 0.3 e at most, in perchlorates, where our DFT code's match a calculation with all the electrons."}, "notes": ["A Bader charge is not an oxidation state: in a salt it's usually smaller, and in an alloy it also counts how the atoms share the space.", "Our own script averages the atoms' charges, and gives any maximum of the density on a bond between two like atoms of a non-metal or metalloid to those atoms.", "Electrons between the atoms, as in an electride, count as an atom's unless the density has a maximum there."], "structure": {"cell": {"a": 6.499, "c": 5.356}, "sites": [["Zr", "8m", 0.1599, 0.3466, 0], ["Cu", "2a", 0, 0, 0.25], ["P", "2c", 0.5, 0.5, 0.25]], "relaxed_in": "r²SCAN", "starting_structure": "a calculated one from the Materials Project"}, "values": {"mean_charges_e": {"Zr": 0.76, "Cu": -1.41, "P": -1.62}, "mean_basin_volumes_Å3": {"Zr": 18.4, "Cu": 19.3, "P": 20.1}}, "ground_state": {"method": "r²SCAN", "program": "our DFT code", "energy_above_hull_meV_per_atom": 65, "magnetic_order": "none"}, "run_times": {"this_property": ["Our DFT code, r²SCAN single point with Bader charges (12 atoms, 384 k-points): 19 s on 4 vCPUs (AMD EPYC)."]}}